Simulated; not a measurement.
{"formula": "RhPd6Cu", "space_group": "P4/mmm", "property": "band gap", "method": {"name": "HSE06, without phonons or spin–orbit coupling", "program": "dft", "known_error": "In our tests HSE06 closed several narrow gaps, of up to 0.3 eV, and an optical one of 0.75 eV. A zero can also be false where the real crystal has a lower symmetry."}, "notes": ["The remaining notes are on the crystal's structure and ground state.", "r²SCAN can give a metal moments that are too large, or that the real one lacks, and can choose the wrong order."], "caution": "The crystal's structure or ground state is in some doubt; see the notes after the results.", "values": {"band_gap_eV": 0.0}, "structure": {"cell": {"a": 3.872, "c": 7.723}, "sites": [["Rh", "1a", 0, 0, 0], ["Pd", "1c", 0.5, 0.5, 0], ["Pd", "1d", 0.5, 0.5, 0.5], ["Pd", "4i", 0, 0.5, 0.2533], ["Cu", "1b", 0, 0, 0.5]], "relaxed_in": "r²SCAN", "starting_structure": "a calculated one from the Alexandria database"}, "ground_state": {"method": "r²SCAN", "program": "dft", "energy_above_hull_meV_per_atom": 34, "band_gap_eV": 0.0, "magnetic_order": "ferromagnetic"}, "notes_on_the_results": {"notes": ["Neither spin has a gap at the Fermi level in HSE06.", "The remaining notes are on the crystal's structure and ground state.", "The ground state leaves out spin–orbit coupling, which is strong on Rh, and can change or remove the moments, and with them the order and any gap."]}, "run_times": {"this_property": ["HSE06 single point with band energies (8 atoms, 128 k-points, bands at 10 k-points, spin-polarised): 44 s on 16 vCPUs (AMD EPYC).", "HSE06 single point (8 atoms, 128 k-points, spin-polarised): 26 s on 16 vCPUs (AMD EPYC).", "Together these used 19 vCPU-minutes."]}}